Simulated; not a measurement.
{"formula": "Sr6ZrO8", "space_group": "Fm-3m", "property": "point defect", "of": {"defect": "La on Sr's site"}, "method": {"name": "HSE06 supercell at one k-point, with the atoms held where r²SCAN left them after a search in PBEsol, and corrected for its size", "program": "VASP 6.6.1, with our DFT code for the band gap and the permittivities, and pydefect 0.10.1 for the correction", "known_error": "Twenty donors' levels were 0.13 eV from measured ones on average, but the eight deeper than 0.1 eV were 0.3 off and the worst 1.2."}, "notes": ["VASP then ran HSE06 on five of the defect's structures and on the perfect cell, with the atoms held. Those are the states that were stable in r²SCAN or might become so, with any other spin that lay lowest in PBEsol but that neither of the two could hold, and the hybrid hasn't tested any other charge. The valence-band top is the perfect cell's highest level, moved by r²SCAN's step from its k-point to the true top, and the gap of 5.3 eV is HSE06's by our DFT code.", "Where La has a partly filled d or f shell, its levels are less sure, since its structures and spins come from semilocal functionals, and a hybrid too can misplace such a shell.", "Only the nearest neighbours are listed, so longer bonds may be left out.", "The remaining notes are on the crystal's structure and ground state.", "The gap in r²SCAN is typically 20 to 30% too narrow, by our tests."], "caution": "Some of these results are doubtful; see the notes after them.", "structure": {"cell": {"a": 10.145}, "sites": [["Sr", "24d", 0, 0.25, 0.25], ["Zr", "4a", 0, 0, 0], ["O", "8c", 0.25, 0.25, 0.25], ["O", "24e", 0.211, 0, 0]], "relaxed_in": "r²SCAN", "starting_structure": "a calculated one from the Alexandria database"}, "values": {"host_band_gap_eV": 5.3, "stable_charges": null, "transition_levels": [{"charges": "+1/0", "above_valence_band_eV": null, "below_conduction_band_eV": null}]}, "ground_state": {"method": "r²SCAN", "program": "our DFT code", "energy_above_hull_meV_per_atom": 19, "magnetic_order": "none"}, "notes_on_the_results": {"notes": ["Charges from +2 to −1 were calculated, in a supercell of 60 atoms whose images lie 10.1 Å apart. There, at one mean-value k-point, away from Γ, VASP relaxed 13 defect structures with PBEsol, and then, with r²SCAN, the best at each charge that the defect held. A relaxation stops, often at its first step in the second functional, once it is predicted to gain under 4 meV more in the first or 8 meV in the second, and that gain is counted. One that runs out of steps may have up to 50 meV left. The size correction (after Kumagai and Oba) uses a static permittivity of 13.7.", "The study in r²SCAN has these doubts. At a charge of 0 the electron settles on La, whose empty 4f levels r²SCAN puts too low, so that charge's energy and levels aren't settled. The hybrid ran only on its structures, so a level beside a charge of 0 isn't settled here either.", "As the Fermi level rises through the gap, the defect's charge seems to go from +1 to 0. (+1/0) isn't settled: at a charge of 0, the study in r²SCAN, with self-interaction taken out, traps its electron, and the hybrid binds it less than that study does, and by under 0.6 eV if at all, on a structure from that study. Whatever that state's energy, the charges +1 and −1 cross 5.21 eV above the valence-band top and 0.08 eV below the conduction-band bottom, so the donor level is at least that deep. It isn't known whether the defect can turn negative.", "Counting from the valence-band top, the study from r²SCAN's energies, in the same gap, has (+1/0) at 4.68 eV. That study's energy at a charge of 0 isn't plain r²SCAN's, whose self-interaction tends to spread a carrier. The trapped electron's energy is taken from its orbital, as calculated in the same structure without that carrier. Not all of that study's levels are settled.", "At a charge of +1, it has 6 O at 2.45 to 2.48 Å, where Sr had 6 O at 2.54 to 2.57 Å.", "With self-interaction taken out, the study in r²SCAN traps an electron 0.62 eV from the conduction-band bottom, at a charge of 0. Methods can differ by half an eV or more on such a carrier, even on one structure.", "These further numbers aren't settled. A state at a charge of 0 isn't counted, since a carrier is bound less than in r²SCAN with its self-interaction taken out. If it is counted, then by HSE06's own states, at +2, +1, 0 and −1, (+1/0) lies 0.22 eV below the conduction-band bottom.", "No starting structure put a second electron into the first one's distortion, so a state with two may lie lower than any here, which would deepen its level or add one.", "HSE06 often makes so wide a gap too narrow, by a few tenths of an eV or, in the widest, by over 2 eV, so levels may lie further from one edge or both than is given, and one just inside the true gap may be missed."]}, "run_times": {"this_property": ["Our DFT code, r²SCAN single point (15 atoms, 4×4×4 k-mesh): 7 s on 4 vCPUs (Intel Xeon 6975P-C).", "Our DFT code, HSE06 single point with band energies (15 atoms, 3×3×3 k-mesh, bands at 1 k-point): 19 s on 16 vCPUs (AMD EPYC).", "Our DFT code, r²SCAN single point with band energies (15 atoms, 4×4×4 k-mesh, bands at 4 k-points): 6 s on 4 vCPUs (Intel Xeon).", "Our DFT code, r²SCAN DFPT Γ-point phonons, permittivity and Born charges with their ground state (15 atoms, 4×4×4 k-mesh, further k-points of its own for the field's response): 73 s on 4 vCPUs (AMD EPYC 9R45).", "pydefect, finite-size charge corrections, 23 runs: 2 to 3 s each on 4 vCPUs, summing to 50 s.", "Its runs, timed or not, include those on the perfect crystal, and the semilocal search for the defect's structures."]}}